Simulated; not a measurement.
{"subject": "Diffusion of one Co adatom on Cu(100) with a quarter monolayer of Cl", "series": ["Adatoms on Cu(100) with a quarter monolayer of Cl, in which the adatom changes", "Co adatoms on Cu(100), with a quarter monolayer of an adsorbate, in which the adsorbate changes"], "substrate": "The cell has Cu₈₀Cl₄ and one adatom, in 10.07 × 10.07 Å at 90°, and is 24.2 Å high. It was cut from the fcc crystal (a = 3.561 Å in r²SCAN+rVV10), with close-packed rows along x, and its lowest 32 atoms are held. The added element's arrangement is a chosen model, p(2×2) and begun in the fourfold hollows, and wasn't compared with others, such as mixed, clustered or misfitted ones. The clean slab was relaxed in each semilocal method, also from one random shake, which found nothing lower by over 0.02 eV. No other reconstruction was tried, whatever the real face does.", "method": {"r²SCAN+rVV10": "Plane-wave PAW in the DFT code, with a cutoff of 510 eV (the middle of a smooth one), 3 × 3 k-points centred on Γ, Gaussian smearing of 0.15 eV extrapolated to zero, and a dipole correction. Spin is collinear, with a free moment. Each site and saddle is converged to 0.03 eV/Å on DFT's own forces, and each saddle's DFT curvature along its path is negative or nearly zero, unless a doubt says otherwise. Forces had an SCF tolerance of 1e-6 eV an atom, which is looser than the default. Each energy had the default, and the program's search for lower electronic states.", "PBEsol": "Converged in the same way at its own lattice constant (+0.1%), with a cutoff of 420 eV. Its points began at r²SCAN+rVV10's, and it had no search of its own for other sites or paths.", "RPBE": "Converged in the same way at its own lattice constant (+3.2%), with a cutoff of 420 eV. r²SCAN+rVV10's points didn't give its barriers, so it had a search of its own, from those paths.", "search": "The learned potential PET-OMat-S v1.0.0, corrected to this case's 81 r²SCAN+rVV10 points, proposed the structures. From 10 unlike places it found 8 sites and traced 42 paths between sites. Exchange with the surface's atoms isn't covered. Every energy here is DFT's, but which sites a saddle joins, and the stability of each point in other directions, rest on that corrected potential.", "left_out": "The energies have no zero-point or thermal part, and no spin–orbit coupling. The cell is neutral, and the surface has no defects but those named."}, "known_errors": ["No measurement on a strained, capped, alloyed or partly covered metal was compared. Against 87 measured barriers on flat faces, mostly of metals, r²SCAN+rVV10's median error is 26% (0.08 eV), more often too high than too low, which misses our mark of 20%. Between cases that share an adatom or a substrate and differ by over 0.1 eV, it has the right order in 169 of 186 pairs, with a mean error of 47% of the mean difference. The measurements have errors too, and those of different laboratories sometimes differ severalfold. On the 67 that all three have, the median errors are 25% in r²SCAN+rVV10, 26% in PBEsol and 19% in RPBE.", "Against 26 measured adsorption energies of metal atoms, nearly all on metals, r²SCAN+rVV10's median error is 26% (0.53 eV; always guessing the measured median gives 15%), and it binds too strongly in 21. That misses our mark of 10%.", "A harder search from other starts, begun on another potential, was made for 24 random cases of this sort. It changed none of 31 barriers by over 0.03 eV, and 2 more had a value in only one of the searches. Rearranged structures are only met by chance, and it met one over 0.1 eV below the usual search's lowest in 1 of those cases. In one its lowest site was 1.6 eV (20%) higher.", "In 15 random cases on flat metals, two more layers with a finer k-mesh and more vacuum changed barriers by a mean of 0.01 eV (2% of their mean size) and at most 0.03 eV, and adsorption energies by a mean of 0.04 eV (1% or less of their mean size) and at most 0.14 eV. In 1 case the larger cell gave no barrier. In one more the two cells' lowest sites were unlike structures, 2.8 eV apart.", "In 11 random cases on flat metals, a wider cell changed barriers by a mean of 0.01 eV (3% of their mean size) and at most 0.07 eV, and adsorption energies by a mean of 0.04 eV (1% of their mean size) and at most 0.11 eV. In one more the two cells' lowest sites were unlike structures, 1.1 eV apart."], "meanings": "An adsorption energy is from the clean slab and the free atom, and is negative where the atom binds. A barrier for hopping is the highest saddle on the lowest route that was found from the adatom's lowest site to a copy of it, less that site's energy. A structure counts as rearranged, and not as a site, if an atom of the slab has left its place, or if the adatom lies over 2 Å below where it would touch the slab from above (by covalent radii). The capping Cl isn't counted in that height, so a site may lie between the caps or under them. At a site the Cl may have moved to the next hollow, but not off the slab.", "energies_eV": {"barrier for hopping, in the easiest direction": {"r²SCAN+rVV10": 0.331, "PBEsol": 0.361, "RPBE": 0.252}, "adsorption energy": {"r²SCAN+rVV10": -3.695, "PBEsol": -4.134, "RPBE": -3.237}}, "agreement_between_methods": ["The barrier for hopping spans 0.109 eV among these 3 methods, or 35% of their mean size.", "The adsorption energy spans 0.897 eV among these 3 methods, or 24% of their mean size.", "They agree on the sign of each energy that more than one of them gives."], "rates_per_second": {"about": "At 25, 100, 250 and 400 °C, for crossing one copy of that saddle from the site that its barrier counts from, by transition-state theory with no tunnelling or recrossing. The prefactors haven't been checked against measurements, and an error of 0.1 eV in a barrier changes a rate 49-fold at 25 °C and 5.6-fold at 400 °C.", "hopping, in the easiest direction": {"prefactor": "6.2e12, 7.8e12, 1.1e13, 1.4e13 (assumed to be kT/h, so these rates may be tenfold off or more)", "r²SCAN+rVV10": "1.6e7, 2.6e8, 7.1e9, 4.7e10", "PBEsol": "4.9e6, 1.0e8, 3.6e9, 2.8e10", "RPBE": "3.4e8, 3.1e9, 4.1e10, 1.8e11", "fastest_over_slowest": "70, 30, 11, 6.5"}}, "routes_in_r²SCAN+rVV10": {"barrier for hopping, in the easiest direction": "Routes of this height span the whole plane. On the corrected potential one of them has 5 moves, of 0.1, 1.1, 1.9, 1.9 and 1.2 Å, and advances by (0.0, -5.1) Å. A move of under 0.3 Å is the surface's own rearrangement, such as a dimer's flip. At its highest saddle it is mostly the surface's atoms that move."}, "sites_and_saddles_in_r²SCAN+rVV10": {"lowest site": {"nearest_neighbours_A": "2 Cl at 2.20, 2 Cu at 2.50, 2 Cu at 2.52", "height_over_the_clean_slab's_outermost_atom_A": 0.09, "most_displaced_atom_of_the_slab": "Cl, by 1.80 Å, with its neighbours 1 Co at 2.20, 1 Cu at 2.34 Å", "adatom's_Bader_charge_e": 0.63, "adatom's_Hirshfeld_moment_muB": 1.98, "cell's_moment_muB": 1.99, "change_in_the_work_function_eV": 0.12, "atoms_around_the_adatom_A": "Co 0.00 0.00 0.00; Cl 1.38 -1.61 0.62; Cl -1.38 1.60 0.62; Cu 1.29 -1.30 -1.71; Cu -1.29 1.30 -1.71; Cu -1.25 -1.26 -1.78; Cu 1.25 1.26 -1.78; Cu 0.00 0.00 -3.49"}, "saddle of the hop": {"energy_over_the_lowest_site_eV": 0.331, "nearest_neighbours_A": "1 Cl at 2.20, 1 Cl at 2.21, 1 Cu at 2.38, 1 Cu at 2.49", "height_over_the_clean_slab's_outermost_atom_A": 0.25, "most_displaced_atom_of_the_slab": "Cl, by 2.06 Å, with its neighbours 1 Co at 2.20, 1 Cu at 2.48 Å", "adatom's_Bader_charge_e": 0.71, "adatom's_Hirshfeld_moment_muB": 1.97, "cell's_moment_muB": 1.97, "change_in_the_work_function_eV": -0.04, "adatom's_rough_share_of_the_motion_along_the_path": 0.12, "atoms_around_the_adatom_A": "Co 0.00 0.00 0.00; Cl -2.17 0.09 0.30; Cl 2.17 -0.34 0.28; Cu -0.36 1.10 -2.08; Cu -0.37 -1.44 -2.00; Cu 2.17 1.04 -1.85; Cl 0.80 3.02 -0.03; Cu 2.14 -1.49 -1.83; Cu -2.87 1.07 -1.86; Cu -2.88 -1.45 -1.91; Cu 0.93 -0.18 -3.69; Cu -1.64 -0.18 -3.72; Cu -0.41 3.63 -1.89"}, "other site 1": {"energy_over_the_lowest_site_eV": 0.187, "nearest_neighbours_A": "2 Cl at 2.19, 2 Cu at 2.41", "height_over_the_clean_slab's_outermost_atom_A": 0.26, "most_displaced_atom_of_the_slab": "Cl, by 1.72 Å, with its neighbours 1 Co at 2.19, 2 Cu at 2.51 Å", "adatom's_Bader_charge_e": 0.65, "adatom's_Hirshfeld_moment_muB": 1.87, "cell's_moment_muB": 1.87, "change_in_the_work_function_eV": -0.19, "atoms_around_the_adatom_A": "Co 0.00 0.00 0.00; Cl -2.18 0.00 0.26; Cl 2.18 0.00 0.27; Cu -0.04 1.28 -2.04; Cu -0.04 -1.28 -2.04; Cu 2.47 1.27 -1.87; Cu 2.47 -1.27 -1.87; Cu -2.55 1.27 -1.87; Cu -2.55 -1.27 -1.87; Cu 1.24 0.00 -3.71; Cu -1.32 0.00 -3.71"}}, "in_the_other_searches": {"RPBE": {"lowest site": {"nearest_neighbours_A": "2 Cl at 2.20, 4 Cu at 2.58", "size_of_the_adatom's_moment_muB": 1.9}, "saddle of the easiest hop": {"nearest_neighbours_A": "1 Cl at 2.23, 1 Cl at 2.26, 1 Cl at 2.32, 1 Cu at 2.46, 1 Cu at 2.68", "size_of_the_adatom's_moment_muB": 2.17}}}, "clean_surface": {"work_function_eV": {"r²SCAN+rVV10": 4.94, "PBEsol": 4.84, "RPBE": 4.92}}, "free_atom": {"moment_muB": {"r²SCAN+rVV10": 3.0, "PBEsol": 3.0, "RPBE": 3.0}}, "run_times": ["r²SCAN+rVV10 relaxation of a bulk metal in the DFT code (1 atoms): 8 s on 8 vCPUs (AMD EPYC).", "r²SCAN+rVV10 relaxation of a clean slab (84 atoms): 425 s on 16 vCPUs (AMD EPYC).", "search for sites and paths on the learned potential PET-OMat-S v1.0.0 (85 atoms): 2,586 s on 8 vCPUs (AMD EPYC).", "r²SCAN+rVV10 single points that steer the search in the DFT code, 29 runs (85 atoms): 335 to 1,995 s each on 16 vCPUs (AMD EPYC, AMD EPYC 9755, Intel Xeon, Intel Xeon 6975P-C, Intel Xeon Platinum 8488C).", "search for sites and paths on the learned potential PET-OMat-S v1.0.0, corrected to the DFT points so far, 14 runs (85 atoms): 388 to 1,091 s each on 16 vCPUs (AMD EPYC, Intel Xeon).", "r²SCAN+rVV10 points that settle a minimum, and its search for lower states, in the DFT code, 4 runs (85 atoms): 901 to 1,401 s each on 16 vCPUs (AMD EPYC, Intel Xeon).", "r²SCAN+rVV10 points that settle a saddle, and its search for lower states, in the DFT code, 4 runs (85 atoms): 1,314 to 2,869 s each on 16 vCPUs (AMD EPYC 9755, Intel Xeon).", "r²SCAN+rVV10 single point of a clean slab, with the search for lower states, in the DFT code (84 atoms): 854 s on 16 vCPUs (Intel Xeon).", "r²SCAN+rVV10 states of a free atom in the DFT code (1 atoms): 152 s on 8 vCPUs (AMD EPYC).", "PBEsol relaxation of a bulk metal in the DFT code (1 atoms): 7 s on 8 vCPUs (AMD EPYC).", "PBEsol relaxation of a clean slab, 2 runs (84 atoms): 36 to 339 s each on 16 vCPUs (AMD EPYC).", "PBEsol single point of a clean slab, with the search for lower states, in the DFT code (84 atoms): 451 s on 16 vCPUs (AMD EPYC).", "PBEsol states of a free atom in the DFT code (1 atoms): 26 s on 8 vCPUs (AMD EPYC).", "PBEsol points that settle a minimum, and its search for lower states, in the DFT code, 2 runs (85 atoms): 529 to 973 s each on 16 vCPUs (Intel Xeon).", "PBEsol points that settle a saddle, and its search for lower states, in the DFT code, 3 runs (85 atoms): 727 to 3,140 s each on 16 vCPUs (AMD EPYC).", "RPBE relaxation of a bulk metal in the DFT code (1 atoms): 6 s on 8 vCPUs (AMD EPYC).", "RPBE relaxation of a clean slab, 2 runs (84 atoms): 32 to 387 s each on 16 vCPUs (AMD EPYC).", "RPBE single point of a clean slab, with the search for lower states, in the DFT code (84 atoms): 427 s on 16 vCPUs (AMD EPYC).", "RPBE states of a free atom in the DFT code (1 atoms): 30 s on 8 vCPUs (AMD EPYC).", "RPBE points that settle a minimum, and its search for lower states, in the DFT code, 10 runs (85 atoms): 344 to 1,884 s each on 16 vCPUs (AMD EPYC, Intel Xeon).", "RPBE points that settle a saddle, and its search for lower states, in the DFT code, 12 runs (85 atoms): 457 to 2,308 s each on 16 vCPUs (AMD EPYC, Intel Xeon).", "RPBE single points that steer the search in the DFT code, 41 runs (85 atoms): 131 to 890 s each on 16 vCPUs (AMD EPYC, AMD EPYC 9755, Intel Xeon, Intel Xeon 6975P-C).", "search for sites and paths on the learned potential PET-OMat-S v1.0.0, corrected to the DFT points so far (85 atoms): 3,422 s on 8 vCPUs (AMD EPYC)."]}